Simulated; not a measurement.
{"formula": "In2Cr3F8", "space_group": "P-1", "property": "surface energy and band edges", "of": {"face": "(1 2 1)", "termination": "4 F, with InCr at 0.41 Å beneath it as cut"}, "method": {"name": "r²SCAN+U+rVV10 (U = 1 eV on Cr) on a slab, with HSE06 for the band edges that are marked so", "program": "dft", "known_error": "Magnets with a gap are untested, and on ten faces of other crystals ionisation energies were on average 0.8 eV too low in r²SCAN and 0.4 eV off in HSE06, and up to 1.7 and 1.1 too low. No slab in those tests had a U."}, "notes": ["The slab was started in the crystal's magnetic order, and no other was tried at the face.", "The band edges are the crystal's own, and leave out the face's states in the gap.", "Layers, chains or molecules can stay where the learned potential left them, with forces under the limit, so the outer atoms' moves are unsure.", "The moments are sizes, for each element's outermost atoms, however deep those lie. Each is within a sphere whose radius is about 0.4 of its atom's shortest bond, so a change in that bond at the face changes the value by that alone.", "The cut breaks 5.1 Cr–F (2.33 to 2.38 Å) and 2.5 In–F (2.53 Å) bonds per nm², for the two new faces together.", "In the slab's middle, the orbitals that have a U started from the crystal's own filling. Near its faces they went on from a thinner slab's, which had started from that too. The free atoms were slightly shaken. The outer ions' other fillings weren't searched, and one may lie lower.", "The slab is bare and stoichiometric. A learned potential (PET-OMat) chose its cut and starting positions, from which r²SCAN+U+rVV10 relaxed it, with its middle held. A reconstruction may have been missed.", "The remaining notes are on the crystal's structure and ground state.", "In our tests on five chlorides and bromides, the gap in r²SCAN with a U was up to 1.5 eV too narrow. We have tested no fluoride, whose gap may be several eV too narrow.", "r²SCAN+U+rVV10 can choose the wrong magnetic order, or give one to a crystal that really has none."], "caution": "Some of these results are doubtful; see the notes after them.", "structure": {"cell": {"a": 5.44, "b": 5.856, "c": 7.681, "alpha": 66.29, "beta": 84.86, "gamma": 77.6}, "sites": [["In", "2i", 0.0996, 0.678, 0.5995], ["Cr", "1a", 0, 0, 0], ["Cr", "2i", 0.4672, 0.2513, 0.0614], ["F", "2i", 0.203, 0.8902, 0.8048], ["F", "2i", 0.1727, 0.3642, 0.9003], ["F", "2i", 0.3339, 0.8628, 0.1306], ["F", "2i", 0.2896, 0.3027, 0.2722]], "relaxed_in": "r²SCAN+U+rVV10 (U = 1 eV on Cr)", "starting_structure": "a calculated one from the Alexandria database", "slab": {"atoms": 104, "thickness_A": 22.2, "surface_cell": {"a": 9.01, "b": 8.97, "gamma": 77.0}}}, "values": {"surface_energy_J_per_m2": 0.27, "ionisation_energy_eV": 4.67, "electron_affinity_eV": 3.0, "ionisation_energy_hse06_eV": 5.25, "electron_affinity_hse06_eV": 2.56, "gap_at_face_eV": 1.56, "filled_surface_states_above_valence_top_eV": 0.11, "tensile_surface_stress_averaged_over_directions_N_per_m": 0.1, "outer_atoms_move_out_from_slab_middle_A": {"F": {"least": -0.04, "greatest": 0.07}}, "moment_within_spheres_of_topmost_atoms_μB": {"Cr": 2.97}, "their_moment_within_spheres_in_the_crystal_μB": {"Cr": 2.86}}, "ground_state": {"method": "r²SCAN+U+rVV10", "program": "dft", "energy_above_hull_meV_per_atom": 148, "magnetic_order": "antiferromagnetic"}, "notes_on_the_results": {"notes": ["In HSE06 the crystal and the slab may have their open shells in different states, so its band edges are less sure.", "The remaining notes are on the crystal's structure and ground state.", "The crystal's relaxation moved far from the starting structure.", "The lowest calculated mixture of competing phases rests on the fitted energy of Cr, with which that metal's compounds are usually off by 0.1 eV for each of its atoms, and seldom by over 0.3. Alloys and other metal-rich compounds of Cr are left out in r²SCAN+U+rVV10, and one of them might lower the mixture."]}, "run_times": {"this_property": ["The learned potential PET-OMat, first guess at the structure, which DFT may not use (26 atoms): 16 s on 4 vCPUs (AMD EPYC).", "The learned potential PET-OMat, screening and relaxations of candidate slabs, 5 runs: from 9 s (at most 96 atoms) to 10 min (at most 200 atoms, 5 faces) on 16 vCPUs (AMD EPYC), summing to 23 min.", "r²SCAN+U+rVV10 relaxation in a fixed cell, 10 runs (spin-polarised): from 50 s (26 atoms, 28 k-points, 6 steps) to 18 min (104 atoms, 4 k-points, cell with vacuum, 21 steps) on 16 vCPUs (AMD EPYC), summing to 61 min.", "r²SCAN+U+rVV10 single point, 13 runs (spin-polarised): from 17 s (26 atoms, 32 k-points) to 4.7 min (156 atoms, 4 k-points, cell with vacuum) on 16 vCPUs (AMD EPYC), summing to 23 min.", "r²SCAN+U+rVV10 single point with band energies, 4 runs (spin-polarised): from 12 s (26 atoms, 24 k-points, bands at 1 k-point) to 15 min (156 atoms, 4 k-points, bands at 14 k-points, cell with vacuum) on 16 vCPUs (AMD EPYC), summing to 28 min.", "HSE06 single point with band energies (26 atoms, 24 k-points, bands at 2 k-points, spin-polarised): 61 s on 32 vCPUs (AMD EPYC).", "HSE06 single point, unfinished (52 atoms, 6 k-points, spin-polarised, cell with vacuum): 20 h on 16 vCPUs (AMD EPYC).", "HSE06 single point (78 atoms, 4 k-points, spin-polarised, cell with vacuum): 87 min on 32 vCPUs (AMD EPYC).", "HSE06 single point, out of memory (104 atoms, 4 k-points, spin-polarised, cell with vacuum): 17 s on 16 vCPUs (AMD EPYC).", "Together these used 403 vCPU-hours.", "These runs were for 4 cuts of its faces together."]}}